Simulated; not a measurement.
{"formula": "Ti3Ir", "space_group": "Pm-3n", "property": "formation and cohesive energy", "units": {"formation energy": "eV per atom", "cohesive energy": "eV per atom"}, "notes": ["The measured volume is a single paper's, mostly at room temperature, and other papers' can differ from it by 1 or 2%.", "These energies are for 0 K, without zero-point motion, and without spin–orbit coupling unless their method names it.", "The starting structure is a measured one from the Crystallography Open Database, with 8 atoms in the primitive cell.", "Each ground state has the lowest of a few collinear magnetic orders, which needn't be the real crystal's.", "A method without structure_from relaxed the crystal itself. Its time sums all of its runs on this crystal, with any search of magnetic orders. A method with structure_from starts from that ground state, whose runs its time leaves out, and so does one with relaxed_again_from, which then relaxes the crystal by its own method. Runs on elements and free atoms, which many crystals share, are mostly left out too. Machines differ, so like runs' times can differ severalfold. K-points are counted before symmetry."], "calculated": {"the local density approximation": [{"method": "LDA", "program": "our DFT code", "notes": ["Its PAW files were made for PBE, and in tests two programs' LDA formation energies typically differed by 0.01 eV per atom, and by 0.02 in oxides."], "values": {"formation energy": -0.599}, "volume_above_measured_percent": -5.9, "magnetic_order": "none", "vCPU_hours": 0.15, "longest_run": "Our DFT code, LDA single point (16 atoms, 128 k-points, spin-polarised, light settings): 17 s on 4 vCPUs (AMD EPYC)"}], "GGAs": [{"method": "AM05", "program": "VASP 6.6.1", "values": {"formation energy": -0.559}, "volume_above_measured_percent": -3.5, "magnetic_order": "none"}, {"method": "BLYP", "program": "our DFT code", "values": {"formation energy": -0.619}, "volume_above_measured_percent": 3.7, "magnetic_order": "none", "vCPU_hours": 0.18, "longest_run": "Our DFT code, BLYP single point (16 atoms, 128 k-points, spin-polarised, light settings): 28 s on 4 vCPUs (AMD EPYC)"}, {"method": "PBE", "program": "our DFT code", "values": {"formation energy": -0.572}, "volume_above_measured_percent": 0.4, "magnetic_order": "none", "vCPU_hours": 0.17, "longest_run": "Our DFT code, PBE single point (16 atoms, 128 k-points, spin-polarised, light settings): 26 s on 4 vCPUs (AMD EPYC)"}, {"method": "PBEsol", "program": "our DFT code", "values": {"formation energy": -0.577}, "volume_above_measured_percent": -3.2, "magnetic_order": "none", "vCPU_hours": 0.15, "longest_run": "Our DFT code, PBEsol single point (16 atoms, 128 k-points, spin-polarised, light settings): 19 s on 4 vCPUs (AMD EPYC)"}, {"method": "revPBE", "program": "our DFT code", "values": {"formation energy": -0.561}, "volume_above_measured_percent": 2.0, "magnetic_order": "none", "vCPU_hours": 0.19, "longest_run": "Our DFT code, revPBE single point (16 atoms, 128 k-points, spin-polarised, light settings): 34 s on 4 vCPUs (AMD EPYC)"}, {"method": "RPBE", "program": "our DFT code", "values": {"formation energy": -0.556}, "volume_above_measured_percent": 2.7, "magnetic_order": "none", "vCPU_hours": 0.2, "longest_run": "Our DFT code, RPBE single point (16 atoms, 128 k-points, spin-polarised, light settings): 36 s on 4 vCPUs (AMD EPYC)"}], "GGAs with dispersion forces": [{"method": "BEEF-vdW", "program": "VASP 6.6.1", "values": {"formation energy": -0.554}, "volume_above_measured_percent": 0.6, "magnetic_order": "none"}, {"method": "optB86b-vdW", "program": "VASP 6.6.1", "values": {"formation energy": -0.584}, "volume_above_measured_percent": -1.9, "magnetic_order": "none"}, {"method": "optB88-vdW", "program": "VASP 6.6.1", "values": {"formation energy": -0.613}, "volume_above_measured_percent": -0.6, "magnetic_order": "none"}, {"method": "PBE+D3", "program": "our DFT code", "values": {"formation energy": -0.591}, "volume_above_measured_percent": -3.7, "magnetic_order": "none", "vCPU_hours": 0.16, "longest_run": "Our DFT code, PBE+D3 single point (16 atoms, 128 k-points, spin-polarised, light settings): 20 s on 4 vCPUs (AMD EPYC)"}, {"method": "rev-vdW-DF2", "program": "VASP 6.6.1", "values": {"formation energy": -0.583}, "volume_above_measured_percent": -1.7, "magnetic_order": "none"}, {"method": "revPBE+D3", "program": "our DFT code", "values": {"formation energy": -0.602}, "volume_above_measured_percent": -5.7, "magnetic_order": "none", "vCPU_hours": 0.18, "longest_run": "Our DFT code, revPBE+D3 single point (16 atoms, 128 k-points, spin-polarised, light settings): 18 s on 4 vCPUs (AMD EPYC)"}, {"method": "rVV10", "program": "VASP 6.6.1", "values": {"formation energy": -0.558}, "volume_above_measured_percent": 1.8, "magnetic_order": "none"}, {"method": "vdW-DF-cx", "program": "VASP 6.6.1", "values": {"formation energy": -0.581}, "volume_above_measured_percent": -2.9, "magnetic_order": "none"}, {"method": "vdW-DF2", "program": "VASP 6.6.1", "values": {"formation energy": -0.579}, "volume_above_measured_percent": 5.8, "magnetic_order": "none"}, {"method": "vdW-DF3-opt2", "program": "VASP 6.6.1", "values": {"formation energy": -0.584}, "volume_above_measured_percent": -2.0, "magnetic_order": "none"}], "meta-GGAs": [{"method": "LAK", "program": "VASP 6.6.1", "notes": ["Its formation energy is from ω-Ti (space group P6/mmm, ferrimagnetic in LAK, unlike the real metal; LAK puts this form 16 meV per atom lower than hcp Ti) and fcc Ir (space group Fm-3m)."], "values": {"formation energy": -0.619}, "volume_above_measured_percent": 2.9, "magnetic_order": "ferrimagnetic, undecided"}, {"method": "MS2", "program": "VASP 6.6.1", "notes": ["In our tests on magnetic metals, MS2's runs in VASP on one structure settled in states up to 0.17 eV per atom apart."], "values": {"formation energy": -0.565}, "volume_above_measured_percent": -1.4, "magnetic_order": "ferrimagnetic, undecided"}, {"method": "revTPSS", "program": "VASP 6.6.1", "notes": ["In our tests this functional took one or more elements, which it isn't run on, to energies that seem too low by over 0.1 eV per atom. A compound could do the same."], "values": {"formation energy": -0.546}, "volume_above_measured_percent": -2.4, "magnetic_order": "none"}, {"method": "r²SCAN", "program": "our DFT code", "notes": ["Its formation energy is from ω-Ti (space group P6/mmm, lower in r²SCAN than its usual form) and fcc Ir (space group Fm-3m)."], "values": {"formation energy": -0.615, "cohesive energy": 5.91}, "volume_above_measured_percent": -0.3, "magnetic_order": "ferrimagnetic", "vCPU_hours": 0.65, "longest_run": "Our DFT code, r²SCAN single point (16 atoms, 128 k-points, spin-polarised, light settings): 69 s on 4 vCPUs (AMD EPYC)"}, {"method": "r²SCAN", "program": "VASP 6.6.1", "notes": ["Its formation energy is from ω-Ti (space group P6/mmm, lower in r²SCAN than its usual form) and fcc Ir (space group Fm-3m)."], "values": {"formation energy": -0.618, "cohesive energy": 5.89}, "volume_above_measured_percent": -0.3, "magnetic_order": "ferrimagnetic, undecided"}, {"method": "r²SCAN+D3", "program": "our DFT code", "values": {"formation energy": -0.624}, "volume_above_measured_percent": -2.2, "magnetic_order": "ferrimagnetic, undecided", "vCPU_hours": 0.47, "longest_run": "Our DFT code, r²SCAN+D3 single point (8 atoms, 256 k-points, spin-polarised, light settings): 46 s on 4 vCPUs (AMD EPYC)"}, {"method": "r²SCAN+D4", "program": "our DFT code", "values": {"formation energy": -0.615}, "volume_above_measured_percent": -1.0, "magnetic_order": "ferrimagnetic", "vCPU_hours": 0.67, "longest_run": "Our DFT code, r²SCAN+D4 single point (8 atoms, 256 k-points, spin-polarised, light settings): 61 s on 4 vCPUs (AMD EPYC)"}, {"method": "r²SCAN+rVV10", "program": "our DFT code", "notes": ["Its formation energy is from ω-Ti (space group P6/mmm, lower in r²SCAN+rVV10 than its usual form) and fcc Ir (space group Fm-3m)."], "values": {"formation energy": -0.607, "cohesive energy": 6.19}, "volume_above_measured_percent": -1.2, "magnetic_order": "ferrimagnetic", "vCPU_hours": 0.78, "longest_run": "Our DFT code, r²SCAN+rVV10 single point (8 atoms, 256 k-points, spin-polarised, light settings): 69 s on 4 vCPUs (AMD EPYC)"}, {"method": "SCAN", "program": "VASP 6.6.1", "notes": ["Its formation energy is from ω-Ti (space group P6/mmm, ferrimagnetic in SCAN, unlike the real metal; SCAN puts this form 27 meV per atom lower than hcp Ti) and fcc Ir (space group Fm-3m)."], "values": {"formation energy": -0.73}, "volume_above_measured_percent": -1.8, "magnetic_order": "ferrimagnetic"}, {"method": "r²SCAN+rVV10, corrected for spin–orbit coupling", "program": "our DFT code", "structure_from": "r²SCAN+rVV10", "spin_orbit_shift_from": {"formation energy": "r²SCAN+rVV10+SOC in our DFT code"}, "notes": ["Its formation energy is from ω-Ti (space group P6/mmm, lower in r²SCAN+rVV10 than its usual form) and fcc Ir (space group Fm-3m)."], "values": {"formation energy": -0.615}, "vCPU_hours": 0.18, "longest_run": "Our DFT code, r²SCAN+rVV10+SOC single point with density of states (8 atoms, 128 k-points, 1,024-point k-mesh for the density of states): 41 s on 16 vCPUs (AMD EPYC)"}, {"method": "r²SCAN, corrected for spin–orbit coupling", "program": "our DFT code", "structure_from": "r²SCAN", "spin_orbit_shift_from": {"formation energy": "r²SCAN+SOC in our DFT code"}, "notes": ["Its formation energy is from ω-Ti (space group P6/mmm, lower in r²SCAN than its usual form) and fcc Ir (space group Fm-3m)."], "values": {"formation energy": -0.622}, "vCPU_hours": 0.17, "longest_run": "Our DFT code, r²SCAN+SOC single point with density of states (8 atoms, 128 k-points, 1,024-point k-mesh for the density of states): 39 s on 16 vCPUs (AMD EPYC)"}], "hybrid functionals": [{"method": "HSE06", "program": "our DFT code", "values": {"formation energy": -0.627}, "volume_above_measured_percent": -1.0, "magnetic_order": "ferromagnetic, undecided", "vCPU_hours": 5.1, "longest_run": "Our DFT code, HSE06 relaxation (8 atoms, 5×5×5 k-mesh, spin-polarised, 4 steps): 5.0 min on 16 vCPUs (AMD EPYC)", "notes_on_the_results": {"notes": ["Its formation energy is from ω-Ti (space group P6/mmm, ferrimagnetic in the lowest state that our search found in HSE06, unlike the real metal; HSE06 puts this form 38 meV per atom lower than hcp Ti) and fcc Ir (space group Fm-3m)."]}}, {"method": "HSE06+D3", "program": "our DFT code", "values": {"formation energy": -0.663}, "volume_above_measured_percent": -6.1, "magnetic_order": "ferromagnetic, undecided", "vCPU_hours": 7.6, "longest_run": "Our DFT code, HSE06+D3 relaxation (8 atoms, 5×5×5 k-mesh, spin-polarised, 7 steps): 17 min on 16 vCPUs (Intel Xeon)", "notes_on_the_results": {"notes": ["Its formation energy is from ω-Ti (space group P6/mmm, ferrimagnetic in the lowest state that our search found in HSE06+D3, unlike the real metal; HSE06+D3 puts this form 37 meV per atom lower than hcp Ti) and fcc Ir (space group Fm-3m)."]}}, {"method": "HSEsol", "program": "our DFT code", "values": {"formation energy": -0.64}, "volume_above_measured_percent": -3.4, "magnetic_order": "ferromagnetic, undecided", "vCPU_hours": 6.4, "longest_run": "Our DFT code, HSEsol relaxation (8 atoms, 5×5×5 k-mesh, spin-polarised, 7 steps): 8.7 min on 16 vCPUs (AMD EPYC)", "notes_on_the_results": {"notes": ["Its formation energy is from ω-Ti (space group P6/mmm, ferrimagnetic in the lowest state that our search found in HSEsol, unlike the real metal; HSEsol puts this form 27 meV per atom lower than hcp Ti) and fcc Ir (space group Fm-3m)."]}}, {"method": "r²SCAN0", "program": "our DFT code", "values": {"formation energy": -0.656}, "volume_above_measured_percent": -1.5, "magnetic_order": "ferromagnetic", "vCPU_hours": 5.7, "longest_run": "Our DFT code, r²SCAN0 relaxation (8 atoms, 5×5×5 k-mesh, spin-polarised, 6 steps): 5.7 min on 16 vCPUs (AMD EPYC)", "notes_on_the_results": {"notes": ["Its formation energy is from ω-Ti (space group P6/mmm, ferrimagnetic in the lowest state that our search found in r²SCAN0, unlike the real metal; r²SCAN0 puts this form 99 meV per atom lower than hcp Ti) and fcc Ir (space group Fm-3m)."]}}, {"method": "r²SCANh", "program": "our DFT code", "values": {"formation energy": -0.635}, "volume_above_measured_percent": -0.8, "magnetic_order": "ferromagnetic", "vCPU_hours": 4.3, "longest_run": "Our DFT code, r²SCANh relaxation (8 atoms, 5×5×5 k-mesh, spin-polarised, 5 steps): 3.9 min on 16 vCPUs (AMD EPYC)", "notes_on_the_results": {"notes": ["Its formation energy is from ω-Ti (space group P6/mmm, ferrimagnetic in the lowest state that our search found in r²SCANh, unlike the real metal; r²SCANh puts this form 41 meV per atom lower than hcp Ti) and fcc Ir (space group Fm-3m)."]}}, {"method": "HSE06, corrected for spin–orbit coupling", "program": "our DFT code", "structure_from": "HSE06", "spin_orbit_shift_from": {"formation energy": "r²SCAN+SOC in our DFT code"}, "values": {"formation energy": -0.635}, "vCPU_hours": 0.2, "longest_run": "Our DFT code, r²SCAN+SOC single point with density of states (8 atoms, 128 k-points, 1,024-point k-mesh for the density of states): 44 s on 16 vCPUs (AMD EPYC)", "notes_on_the_results": {"notes": ["Its formation energy is from ω-Ti (space group P6/mmm, ferrimagnetic in the lowest state that our search found in HSE06, unlike the real metal; HSE06 puts this form 38 meV per atom lower than hcp Ti) and fcc Ir (space group Fm-3m)."]}}]}, "without_a_value": [{"methods": ["OFR2 in VASP"], "why": "It gave no result. The electrons settled in another state when the bands were calculated."}], "notes_on_the_results": {"notes_on_several_methods": [{"methods": ["LAK", "r²SCAN", "SCAN", "r²SCAN, corrected for spin–orbit coupling"], "note": "Its ground state is ferrimagnetic by opposed spins, unequal in size or number, on sites that are all alike in the starting structure."}]}}